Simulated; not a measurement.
{"formula": "PbO", "space_group": "Pbcm", "property": "point defect", "of": {"defect": "Cl on O's site"}, "method": {"name": "HSE06 supercell at one k-point, with the atoms held where r²SCAN+rVV10 left them after a search in PBEsol, and corrected for its size", "program": "VASP 6.6.1, with our DFT code for the band gap and the permittivities, and pydefect 0.10.1 for the correction", "known_error": "Twenty donors' levels were 0.13 eV from measured ones on average, but the eight deeper than 0.1 eV were 0.3 off and the worst 1.2."}, "notes": ["Charges from +1 to −1 were calculated, in a supercell of 64 atoms whose images lie 11.1 Å apart. There, at one mean-value k-point, away from Γ, VASP relaxed ten defect structures with PBEsol, and then, with r²SCAN+rVV10, the best at each charge that the defect held. A relaxation stops, often at its first step in the second functional, once it is predicted to gain under 4 meV more in the first or 8 meV in the second, and that gain is counted. One that runs out of steps may have up to 50 meV left. The size correction (after Kumagai and Oba) uses a static permittivity of 9 to over 200 by axis.", "Only the nearest neighbours are listed, so longer bonds may be left out.", "A shallow level's depth isn't the hybrid's own, since the model takes its mass and permittivity from the study in r²SCAN. In such a compound of Pb, HSE06's gap may be too wide as well as too narrow, and the levels' depths err with it.", "The remaining notes are on the crystal's structure and ground state.", "The gap in r²SCAN+rVV10 is typically 20 to 30% too narrow, by our tests.", "With spin–orbit coupling a gap in r²SCAN+rVV10 is usually too narrow, so it needn't be nearer the real one than the gap without."], "structure": {"cell": {"a": 5.93, "b": 5.509, "c": 4.706}, "sites": [["Pb", "4d", 0.2298, 0.0109, 0.25], ["O", "4d", 0.1329, 0.407, 0.25]], "relaxed_in": "r²SCAN+rVV10", "starting_structure": "a measured one from the Crystallography Open Database"}, "values": {"host_band_gap_eV": 2.96, "stable_charges": [1, 0], "transition_levels": [{"charges": "+1/0", "above_valence_band_eV": 2.96, "below_conduction_band_eV": 0.0, "kind": "shallow donor"}]}, "ground_state": {"method": "r²SCAN+rVV10", "program": "our DFT code", "energy_above_hull_meV_per_atom": 0, "magnetic_order": "none"}, "notes_on_the_results": {"notes": ["VASP then ran HSE06 on three of the defect's structures and on the perfect cell, with the atoms held. Those are the states that were stable in r²SCAN or might become so, and the hybrid hasn't tested any other charge. The valence-band top is the perfect cell's highest level, moved by r²SCAN's step from its k-point to the true top, and the gap of 3.0 eV is HSE06's by our DFT code. These values leave out spin–orbit coupling, which narrows the ground state's gap by 0.12 eV.", "As the Fermi level rises through the gap, the defect's charge goes from +1 to 0. (+1/0) is shallow: no deeper state of its electron was found, and a hydrogen-like model with a calculated band mass of 0.35 free-electron masses binds it by under 0.01 eV. No negative state was found to be stable in the gap (though the crossing (+1/−1) lies only 0.04 eV inside the conduction band).", "Counting from the valence-band top, the study from r²SCAN+rVV10's energies, in the same gap, has (+1/−1) at 2.95 eV.", "At a charge of +1, it has 6 Pb at 2.77 to 3.37 Å and 5 O at 3.07 to 3.33 Å, where O had 4 Pb at 2.23 to 2.46 Å and 5 O at 2.92 to 3.17 Å, and lies 0.5 Å off the site."]}, "run_times": {"this_property": ["Our DFT code, r²SCAN single point, 2 runs (8 atoms): 4 s (240 k-points) and 5 s (72 k-points) on 4 vCPUs (AMD EPYC 9R45).", "Our DFT code, r²SCAN single point with band energies, 5 runs (8 atoms): from 4 s (72 k-points, bands at 15 k-points) to 12 s (72 k-points, bands at 49 k-points) on 4 vCPUs, summing to 36 s.", "Our DFT code, HSE06 single point with band energies (8 atoms, 64 k-points, bands at 5 k-points): 53 s on 16 vCPUs (AMD EPYC).", "Our DFT code, r²SCAN DFPT Γ-point phonons, permittivity and Born charges with their ground state (8 atoms, 96 k-points, further k-points of its own for the field's response): 20 s on 16 vCPUs (AMD EPYC).", "Our DFT code, r²SCAN DFPT Γ-point phonons with their ground state (8 atoms, 384 k-points): 33 s on 16 vCPUs (AMD EPYC).", "pydefect, finite-size charge corrections, 11 runs: 2 to 4 s each on 4 vCPUs (AMD EPYC), summing to 36 s.", "Its runs, timed or not, include those on the perfect crystal, and the semilocal search for the defect's structures."]}}